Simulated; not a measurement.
{"formula": "YbAu3", "space_group": "Pmmn", "property": "Mössbauer parameters", "of": {"nucleus": "197Au"}, "method": {"name": "r²SCAN", "program": "dft", "known_error": "Those of linear gold(I) were 11 to 38% too small, and those of square-planar gold(III) up to 1.9 mm/s off, most of all where the measured one is near zero. These runs use the DFT code's usual PAW data, as the ground state did."}, "notes": ["The hyperfine field rests on the calculated magnetic order, leaves out its orbital and dipolar parts, which can be as large, and isn't given as a value. It has hardly been tested at this nucleus, and may be several times off.", "Spin–orbit coupling is left out, which can move the gradients at and beside Yb and Au. In our tests it moved some heavy elements' by next to nothing, and Bi's in Bi₂Se₃ by over half.", "The gradients are those of the magnetic state, whose order, uneven filling of the orbitals or slight distortion can give a site a gradient or an asymmetry that the structure's symmetry forbids.", "Where the asymmetry is near 1, the signs and Vzz's axis say little.", "The line was fitted to shifts from −1.47 to +2.45 mm/s, so one outside that range may be further off.", "The remaining notes are on the crystal's structure and ground state.", "r²SCAN binds trivalent Yb too weakly, by about 0.6 eV for each Yb atom beyond its usual error, and divalent YbCl₂ by 0.4, in our tests against measurement. It also puts Yb's filled 4f levels too high, which narrows the gap of a compound of divalent Yb or closes it."], "caution": "The crystal's structure or ground state is in some doubt; see the notes after the results.", "structure": {"origin_choice": 2, "cell": {"a": 4.963, "b": 6.095, "c": 5.191}, "sites": [["Yb", "2a", 0.25, 0.25, 0.1598], ["Au", "2b", 0.25, 0.75, 0.177], ["Au", "4e", 0.25, -0.0041, 0.6659]], "relaxed_in": "r²SCAN", "starting_structure": "a measured one from the Crystallography Open Database"}, "values": {"sites": {"Au1": {"isomer_shift_mm_per_s": null, "quadrupole_splitting_mm_per_s": 1.39, "Vzz_1e21_V_per_m2": 11.7, "asymmetry": 0.88, "Vzz_axis": "along b (towards a neighbouring Yb)", "contact_hyperfine_field_T": null}, "Au2": {"isomer_shift_mm_per_s": null, "quadrupole_splitting_mm_per_s": -0.34, "Vzz_1e21_V_per_m2": -2.97, "asymmetry": 0.68, "Vzz_axis": "along b (towards a neighbouring Au)", "contact_hyperfine_field_T": null}}}, "ground_state": {"method": "r²SCAN", "program": "dft", "energy_above_hull_meV_per_atom": 0, "magnetic_order": "antiferromagnetic", "kind_of_order_is_decided_in_this_method": false}, "notes_on_the_results": {"notes": ["The parameters are for atoms at rest. Velocities are for the γ ray of 77.3 keV. The splitting has the sign of eQVzz, for the ground level's tabulated quadrupole moment Q of +547 mb (Stone, IAEA, INDC(NDS)-0833, 2021). A site's number counts its element's sites in the structure's order.", "At Au1 the isomer shift comes out as +3.10 mm/s.", "At Au1 the calculation gives a contact hyperfine field of zero.", "At Au2 the isomer shift comes out as +3.44 mm/s.", "At Au2 the calculation gives a contact hyperfine field of size 0.3 T.", "By Löwdin's projections in the DFT code, Au1's d orbitals hold 9.69 electrons, and dxy + dx²−y² − (dxz + dyz)/2 − dz² is +0.02, with z along the axis of Vzz; Au2's d orbitals hold 9.69 electrons, and dxy + dx²−y² − (dxz + dyz)/2 − dz² is −0.01, with z along the axis of Vzz. These counts move charge from anions to cations, so they compare only between sites with like neighbours, and to about 0.03 electron. A positive imbalance makes Vzz more positive, but uneven p orbitals, which aren't counted, often outweigh it.", "The isomer shift is against a source in Pt, from the density at the nucleus by a straight line that is fitted to the measured shifts of 12 sites. It misses those by nearly a fifth of their range, so the shift isn't given as a value.", "The remaining notes are on the crystal's structure and ground state.", "Learned potentials relaxed some other structures of this formula and put them higher, and DFT didn't calculate them, so one may still be lower.", "The magnetic order is undecided, since the lowest states are too close to rank with confidence. DFT often gives a metal weak moments that the real one lacks, so this one's may not be real."]}, "run_times": {"this_property": ["r²SCAN single point with electric field gradients (16 atoms, 588 k-points, spin-polarised): 4.8 min on 16 vCPUs (Intel Xeon).", "r²SCAN single point with electric field gradients on a coarser k-mesh as a check (16 atoms, 288 k-points, spin-polarised): 4.9 min on 16 vCPUs (Intel Xeon).", "r²SCAN single point (16 atoms, 288 k-points, spin-polarised): 2.8 min on 16 vCPUs (AMD EPYC).", "Together these used 3.3 vCPU-hours."]}}